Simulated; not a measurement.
{"material": "amorphous Al₆₀La₄₀ oxide", "nominal_atomic_percent": {"Al": 24.0, "La": 16.0, "O": 60.0}, "how_its_cells_were_made": "The learned potential PET-MAD-S 1.6 cooled 6 melts of about 100 atoms (starting temperature 3500 to 3800 K) at 76 to 83 K/ps, with its pressure corrected to DFT's, to 45% of their starting temperature, and then to 300 K in a few ps. VASP, in r²SCAN+rVV10 without spin, then relaxed each glass's atoms and volume at 0 K. Springs kept the hot anions from pairing. So fast a quench leaves more disorder than a real glass has, and the composition may really crystallise or unmix.", "cell": "Number 6 of 6. One cell's values scatter about the glass's.", "atoms_in_the_cell": {"Al": 24, "La": 16, "O": 60}, "structure": {"method": "A learned potential's quench, last relaxed in r²SCAN+rVV10 by our DFT code.", "cubic_cell_side_angstrom": 11.013, "positions_angstrom": {"Al": [[6.21, 5.63, 0.52], [0.42, 3.01, 10.18], [9.34, 3.51, 8.28], [1.48, 0.37, 7.85], [1.58, 0.07, 10.9], [7.21, 9.43, 5.77], [0.38, 10.56, 3.58], [5.77, 0.07, 10.25], [3.46, 6.24, 8.02], [10.59, 5.7, 3.76], [8.35, 2.13, 5.86], [4.19, 6.14, 2.4], [5.3, 8.67, 0.96], [10.21, 9.65, 6.46], [9.22, 0.41, 8.56], [5.8, 3.52, 6.38], [2.35, 5.42, 10.78], [6.5, 0.72, 7.75], [1.33, 3.58, 7.43], [6.79, 5.46, 8.71], [9.79, 10.05, 0.53], [3.31, 10.55, 2.26], [10.97, 2.66, 4.59], [6.0, 6.66, 6.11]], "La": [[1.94, 8.18, 5.53], [7.61, 2.55, 10.8], [7.83, 8.55, 9.35], [0.55, 8.36, 9.28], [6.85, 0.54, 2.79], [10.15, 1.95, 1.9], [4.07, 9.46, 8.12], [7.39, 4.43, 3.57], [3.08, 1.28, 4.97], [9.59, 5.95, 0.15], [4.15, 3.1, 8.88], [8.4, 8.27, 2.95], [3.9, 2.88, 1.53], [1.56, 7.78, 1.84], [3.07, 4.79, 4.92], [9.51, 6.45, 6.73]], "O": [[4.41, 7.12, 6.75], [9.03, 3.64, 6.58], [2.76, 0.65, 1.03], [9.61, 7.05, 9.03], [9.68, 10.07, 9.63], [4.12, 2.93, 6.21], [5.38, 4.78, 7.9], [2.92, 3.07, 3.51], [7.84, 10.17, 4.33], [2.08, 3.67, 10.55], [8.23, 0.8, 7.03], [6.57, 9.37, 1.9], [7.22, 6.63, 7.44], [5.26, 6.94, 1.26], [2.83, 5.59, 1.44], [4.84, 0.62, 8.85], [7.31, 0.2, 9.31], [4.43, 0.52, 3.21], [8.72, 0.5, 0.78], [10.22, 10.21, 2.36], [1.09, 3.16, 5.78], [0.47, 1.39, 10.82], [8.6, 9.05, 6.85], [6.66, 7.89, 5.08], [0.78, 1.25, 3.79], [2.06, 10.52, 9.28], [10.19, 3.67, 0.25], [6.0, 10.25, 6.82], [2.47, 10.55, 6.62], [8.99, 8.42, 0.55], [0.07, 8.19, 6.97], [1.01, 6.58, 10.78], [9.44, 2.03, 9.15], [2.04, 9.89, 3.36], [10.58, 6.74, 2.34], [10.77, 0.02, 7.47], [8.18, 4.47, 9.16], [10.66, 3.97, 3.44], [3.63, 5.8, 9.68], [3.67, 9.08, 1.4], [2.46, 7.75, 8.07], [5.1, 4.69, 2.71], [0.68, 9.64, 0.38], [3.31, 6.94, 3.7], [8.99, 6.14, 4.42], [1.9, 2.06, 8.12], [6.79, 2.55, 5.15], [0.04, 3.98, 8.58], [7.68, 5.59, 1.51], [5.5, 9.33, 10.3], [10.92, 9.57, 4.9], [9.42, 1.85, 4.54], [5.7, 1.2, 0.54], [5.63, 4.04, 10.93], [7.82, 2.65, 2.12], [0.79, 6.21, 4.95], [6.3, 2.47, 7.78], [2.51, 4.87, 7.37], [5.87, 5.06, 5.39], [6.76, 6.51, 10.1]]}}, "density": {"method": "The volume that VASP's r²SCAN+rVV10 gave after the learned potential's quench.", "known_error": "It was 4% from the measured density (root mean square) in 45 oxide glasses and dense films.", "g_per_cm3": 4.76}, "thermal_conductivity": {"method": "Calculated by the harmonic theory of Allen and Feldman, in r²SCAN+rVV10 without spin, by our plane-wave PAW DFT code. That relaxed the cell's atoms again at its volume, to 0.003 eV/Å, and found its force constants by perturbation theory, at 500 eV and Γ. They were interpolated to 4×4×4 wavevectors, with the long-ranged forces of the Born charges. A mode's diffusivity sums its couplings to the others by the heat flux, and we gave that sum's delta function a Gaussian's standard deviation of 1.2 meV, which is four spacings of the lower half of the modes. The modes have Bose–Einstein statistics, and the structure is frozen at every temperature. Anharmonicity, the long free paths of sound waves, any electrons' heat and a film's interfaces are left out.", "known_error": "It usually reads low, and it failed its check on films. For about 55 bulk oxide glasses at room temperature, it gave a median 0.8 of the measured value, and 0.65 to 1.1 for eight in ten. About a quarter of those were measured as diffusivities, which we multiplied by our own heat capacities. For 19 oxide and nitride films the median was 0.8 too, but that range was 0.5 to 1.6, and it predicted the changes between one laboratory's films no better than assuming none. In–Zn and In–Ga–Zn oxides read 0.45 to 0.75, and no oxide of Hf or Zr could be checked. Other temperatures are nearly unchecked, and the cold values can be much lower still, as Si₃N₄'s was at 100 K.", "cautions": ["Some of these results are doubtful; see the notes after them."], "at_300_k_w_per_m_k": 0.881, "along_x_y_and_z_at_300_k_w_per_m_k": [0.873, 0.899, 0.872], "by_temperature_w_per_m_k": {"100 K": 0.422, "150 K": 0.598, "200 K": 0.725, "250 K": 0.816, "300 K": 0.881, "400 K": 0.963, "500 K": 1.01, "600 K": 1.04}, "notes_on_the_results": {"cautions": ["In this cell, some interpolated modes away from Γ are imaginary, and are left out."]}}, "dielectric_response": {"method": "Perturbation theory in r²SCAN+rVV10 by our DFT code, on a shifted 2×2×2 mesh, with the ions' part from the harmonic modes at Γ. One soft mode can dominate that part in a cell.", "known_error": "These weren't themselves checked against measurements. In 356 oxide cells both constants were a median 2% above those of a method in VASP, whose static constant erred by about 25% against measured oxides. That one was 1.6 to 1.8 times too high for five of nine films with much La or Zr, and only 0.4 to 0.6 of the four highest measured constants, those of Nb₂O₅, SrTa₂O₆, LaLuO₃ and a bismuth borate.", "electronic_dielectric_constant": 3.47, "static_dielectric_constant": 21.0, "mean_born_charges_e": {"Al": 2.69, "La": 3.98, "O": -2.14}}, "run_times": ["r²SCAN+rVV10 relaxation, perturbation theory with a field and Allen–Feldman sums in our DFT code (100 atoms): 414 s on 16 vCPUs (AMD EPYC)."]}